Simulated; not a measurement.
{"material": "amorphous Zr₇₆Si₁₅Sr₉ oxide", "nominal_atomic_percent": {"O": 65.64, "Si": 5.15, "Sr": 3.09, "Zr": 26.12}, "how_its_cells_were_made": "The learned potential PET-MAD-S 1.6 cooled 6 melts of about 100 atoms (starting temperature 3600 to 4200 K) at 79 to 92 K/ps, with its pressure corrected to DFT's, to 45% of their starting temperature, and then to 300 K in a few ps. VASP, in r²SCAN+rVV10 without spin, then relaxed each glass's atoms and volume at 0 K. Springs kept the hot anions from pairing. So fast a quench leaves more disorder than a real glass has, and the composition may really crystallise or unmix.", "cell": "Number 3 of 6. One cell's values scatter about the glass's.", "atoms_in_the_cell": {"O": 65, "Si": 5, "Sr": 3, "Zr": 26}, "structure": {"method": "A learned potential's quench, last relaxed in r²SCAN+rVV10 by our DFT code.", "cubic_cell_side_angstrom": 10.755, "positions_angstrom": {"O": [[8.02, 0.62, 0.56], [4.36, 10.46, 9.78], [4.16, 4.44, 0.68], [3.91, 9.92, 4.37], [9.99, 8.06, 6.96], [3.23, 8.24, 10.27], [5.13, 7.01, 8.9], [4.31, 7.04, 1.79], [2.92, 1.65, 1.41], [9.77, 4.06, 8.97], [4.47, 7.89, 6.38], [2.22, 1.49, 9.63], [5.08, 2.74, 2.9], [10.36, 5.66, 5.98], [1.47, 10.04, 5.82], [2.3, 4.8, 2.77], [4.0, 3.76, 8.74], [9.99, 2.05, 7.15], [8.37, 6.6, 8.34], [1.61, 3.85, 10.51], [3.71, 1.79, 4.82], [2.03, 1.81, 7.12], [5.66, 8.84, 0.73], [8.52, 6.81, 2.72], [6.34, 5.38, 2.38], [0.12, 6.78, 9.59], [4.78, 2.43, 6.82], [8.65, 10.62, 7.32], [7.29, 2.17, 6.56], [9.46, 4.88, 0.81], [10.27, 4.47, 3.38], [0.56, 9.99, 9.25], [0.9, 0.01, 0.97], [7.62, 2.96, 3.99], [0.09, 7.19, 3.99], [6.1, 0.65, 4.22], [1.99, 7.34, 7.38], [5.46, 1.94, 9.99], [9.63, 9.12, 1.71], [1.74, 0.68, 3.38], [1.37, 4.4, 7.9], [7.75, 5.66, 4.91], [0.64, 6.56, 1.4], [7.86, 3.09, 1.55], [2.57, 6.9, 4.78], [7.83, 1.86, 8.89], [5.1, 4.55, 4.76], [6.37, 4.9, 7.44], [1.68, 3.79, 5.26], [0.36, 2.47, 1.97], [2.81, 9.84, 8.02], [10.17, 1.7, 10.08], [6.98, 4.13, 9.88], [9.07, 8.86, 9.9], [6.58, 9.48, 8.92], [3.73, 5.54, 6.73], [9.03, 0.55, 3.1], [7.52, 6.87, 0.3], [5.09, 10.3, 6.72], [3.26, 9.66, 1.58], [5.6, 0.57, 1.65], [7.16, 8.11, 6.27], [5.73, 7.5, 4.11], [9.38, 9.18, 4.5], [7.25, 9.32, 3.01]], "Si": [[4.08, 8.4, 0.93], [8.86, 9.67, 3.09], [1.39, 1.26, 1.92], [8.5, 1.47, 7.42], [3.13, 6.96, 6.27]], "Sr": [[10.66, 2.09, 4.65], [1.63, 8.9, 3.46], [2.79, 5.92, 9.53]], "Zr": [[4.7, 8.93, 8.36], [5.81, 9.35, 4.97], [9.22, 7.19, 5.02], [6.77, 6.03, 9.36], [8.68, 3.11, 10.45], [6.56, 7.43, 2.13], [0.71, 4.52, 1.42], [9.82, 10.5, 0.01], [6.08, 3.02, 8.28], [3.22, 0.32, 6.21], [2.38, 10.32, 10.19], [4.42, 4.72, 2.6], [9.67, 7.1, 0.56], [6.01, 6.09, 5.8], [8.25, 4.68, 2.89], [6.18, 0.04, 10.54], [7.28, 1.43, 2.53], [4.04, 0.79, 3.02], [8.26, 8.75, 7.95], [3.02, 3.59, 6.7], [3.64, 2.8, 10.46], [5.8, 2.59, 5.0], [10.35, 5.72, 8.01], [1.05, 5.46, 4.38], [0.69, 2.6, 8.67], [0.92, 9.09, 7.44]]}}, "density": {"method": "The volume that VASP's r²SCAN+rVV10 gave after the learned potential's quench.", "known_error": "It was 4% from the measured density (root mean square) in 45 oxide glasses and dense films.", "g_per_cm3": 5.09}, "thermal_conductivity": {"method": "Calculated by the harmonic theory of Allen and Feldman, in r²SCAN+rVV10 without spin, by our plane-wave PAW DFT code. That relaxed the cell's atoms again at its volume, to 0.003 eV/Å, and found its force constants by perturbation theory, at 500 eV and Γ. They were interpolated to 4×4×4 wavevectors, with the long-ranged forces of the Born charges. A mode's diffusivity sums its couplings to the others by the heat flux, and we gave that sum's delta function a Gaussian's standard deviation of 1.2 meV, which is four spacings of the lower half of the modes. The modes have Bose–Einstein statistics, and the structure is frozen at every temperature. Anharmonicity, the long free paths of sound waves, any electrons' heat and a film's interfaces are left out.", "known_error": "It usually reads low, and it failed its check on films. For about 55 bulk oxide glasses at room temperature, it gave a median 0.8 of the measured value, and 0.65 to 1.1 for eight in ten. About a quarter of those were measured as diffusivities, which we multiplied by our own heat capacities. For 19 oxide and nitride films the median was 0.8 too, but that range was 0.5 to 1.6, and it predicted the changes between one laboratory's films no better than assuming none. In–Zn and In–Ga–Zn oxides read 0.45 to 0.75, and no oxide of Hf or Zr could be checked. Other temperatures are nearly unchecked, and the cold values can be much lower still, as Si₃N₄'s was at 100 K.", "at_300_k_w_per_m_k": 0.946, "along_x_y_and_z_at_300_k_w_per_m_k": [0.941, 0.938, 0.958], "by_temperature_w_per_m_k": {"100 K": 0.469, "150 K": 0.66, "200 K": 0.792, "250 K": 0.883, "300 K": 0.946, "400 K": 1.02, "500 K": 1.06, "600 K": 1.09}}, "dielectric_response": {"method": "Perturbation theory in r²SCAN+rVV10 by our DFT code, on a shifted 2×2×2 mesh, with the ions' part from the harmonic modes at Γ. One soft mode can dominate that part in a cell.", "known_error": "These weren't themselves checked against measurements. In 356 oxide cells both constants were a median 2% above those of a method in VASP, whose static constant erred by about 25% against measured oxides. That one was 1.6 to 1.8 times too high for five of nine films with much La or Zr, and only 0.4 to 0.6 of the four highest measured constants, those of Nb₂O₅, SrTa₂O₆, LaLuO₃ and a bismuth borate.", "electronic_dielectric_constant": 4.28, "static_dielectric_constant": 24.2, "mean_born_charges_e": {"O": -2.44, "Si": 3.37, "Sr": 2.71, "Zr": 5.15}}, "run_times": ["r²SCAN+rVV10 relaxation, perturbation theory with a field and Allen–Feldman sums in our DFT code (99 atoms): 502 s on 16 vCPUs (AMD EPYC)."]}